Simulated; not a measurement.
{"formula": "MgZnSe2", "space_group": "P-4m2", "property": "a dopant's or impurity's charge states, levels and formation energy", "of": {"defect": "Ce on Mg's site"}, "series": ["Guests on Mg's site in MgZnSe2 (P-4m2)", "Ce on Mg's site in different crystals"], "results": {"r²SCAN+rVV10": {"method": {"name": "r²SCAN+rVV10 supercell at one k-point, searched from several starting structures in PBEsol, corrected for its size, and set against HSE06's band edges, with the energies of the states that are stable or nearly so from a larger supercell of 96 atoms", "program": "VASP 6.6.1 for the supercells and the alignment of the band edges, and our DFT code for the host's permittivities, gap in HSE06 and competing phases, with our own scripts for the search, the relaxations and the size correction", "known_error": "Levels of a 4f shell weren't checked against measurement. In r²SCAN, Eu's lay 1.1 and 2.9 eV nearer the valence band, in two crystals, than an empirical model of spectra puts them. Formation energies were checked only for 8 interstitial 3d metals in Si, and were 0.43 eV (16%) from measured ones on average, and mostly too low.", "formation_energies": "They are VASP's, all lowered by 0.07 eV, which is our DFT code's difference from it on single points at a charge of +1, each with its own elements. That is because VASP's PAW files here are lighter."}, "values": {"host_band_gap_in_HSE06_eV": 2.94, "stable_charges": [2, 1, 0], "transition_levels": [{"charges": "+2/+1", "above_valence_band_eV": 0.02, "below_conduction_band_eV": 2.93}, {"charges": "+1/0", "above_valence_band_eV": 2.81, "below_conduction_band_eV": 0.14}], "formation_energy_with_fermi_level_at_valence_band_top_eV": {"+2": -1.97, "+1": -1.95, "0": 0.86, "-1": 4.03}, "formation_energy_with_fermi_level_in_mid_gap_eV": -0.48, "growth_for_these_energies": {"chemical_potentials_from_elements_at_0_K_eV": {"Ce": 0.0, "Mg": 0.0}}, "unpaired_electrons": {"+2": 0, "+1": 1, "0": 2}}, "bader_charges": {"method": "Bader's partition of r²SCAN+rVV10's density in our DFT code, on VASP's structures and spins, in units of e. They are usually much smaller than formal charges.", "by_the_cell's_charge": {"+2": {"guest": 1.88, "atom_that_it_replaces": 1.65, "nearest_neighbours": [{"element": "Se", "count": 4, "mean_charge": -1.04, "in_the_perfect_crystal": -1.25}]}, "+1": {"guest": 1.8, "atom_that_it_replaces": 1.65, "nearest_neighbours": [{"element": "Se", "count": 4, "mean_charge": -1.14, "in_the_perfect_crystal": -1.25}]}, "0": {"guest": 1.6, "atom_that_it_replaces": 1.65, "nearest_neighbours": [{"element": "Se", "count": 4, "mean_charge": -1.18, "in_the_perfect_crystal": -1.25}]}}}, "second_code": {"method": "Our DFT code repeated the stable states in r²SCAN+rVV10 as single points on VASP's structures and spins, with its own PAW files and its own energies of the elements. It then searched each for a lower electronic state, with the spin free and the atoms held. The structures, the band edges, any change in a larger supercell and any hydrogen-like estimate are taken from the first calculation, so those aren't checked.", "levels_above_valence_band": {"(+2/+1)": {"VASP_eV": 0.02, "dft_eV": -0.04, "difference_as_percent_of_the_gap": -2.0}, "(+1/0)": {"VASP_eV": 2.81, "dft_eV": 2.79, "difference_as_percent_of_the_gap": -0.4}}, "formation_energy_from_the_elements_in_mid_gap": {"VASP_eV": -0.41, "dft_eV": -0.48, "difference_as_percent": -17.2}, "search_by_charge": {"+2": "It found no state more than 0.05 eV lower.", "+1": "It found no state more than 0.05 eV lower.", "0": "It found no state more than 0.05 eV lower."}}, "g0w0": {"method": "Our DFT code ran G₀W₀ from r²SCAN, without spin–orbit coupling, on the host's own cell, with a k-mesh of 4×4×3, and on the defect's closed shells, with the supercell's 48 sites and one k-point. A closed shell's quasiparticle gives the level with the atoms held, and our own code corrects that for the cell's size, taking its charge as a point. VASP's energy of the relaxation that follows is added where an electron leaves, and subtracted where one arrives. A level that takes several electrons at once is the mean of its steps. These levels weren't converged in the cell's size or checked against measurements, and a d or f level can depend strongly on the functional from which G₀W₀ starts.", "host's_gap_eV": 3.52, "levels": {"(+2/+1)": {"r²SCAN+rVV10's_level_as_percent_of_HSE06's_gap": 1, "doubt": "Our DFT code warned of this quasiparticle, or it mixes several of r²SCAN's orbitals.", "G₀W₀'s_level_above_its_valence_band_eV": 0.24, "as_percent_of_its_gap": 7, "steps": [{"from_charge": 2, "to_charge": 1, "G₀W₀'s_level_with_the_atoms_held_eV": 0.63, "r²SCAN+rVV10's_relaxation_energy_eV": 0.39, "change_in_a_larger_supercell_eV": -0.01}]}}}}, "HSE06": {"method": {"name": "HSE06 supercell at one k-point, with the atoms relaxed from where r²SCAN+rVV10 left them after a search in PBEsol, and corrected for its size, with r²SCAN+rVV10's changes of energy in a larger supercell of 96 atoms", "program": "Our DFT code, after the semilocal runs in VASP 6.6.1, with our own scripts for the search, the relaxations and the size correction", "known_error": "Levels of a 4f shell weren't checked against measurement. In r²SCAN, Eu's lay 1.1 and 2.9 eV nearer the valence band, in two crystals, than an empirical model of spectra puts them."}, "values": {"host_band_gap_eV": 2.94, "stable_charges": [1, 0], "further_charges_may_be_stable": true, "transition_levels": [{"charges": "+1/0", "above_valence_band_eV": null, "below_conduction_band_eV": null}]}}, "DD-RSH-CAM": {"method": {"name": "DD-RSH-CAM supercell at one k-point, with the atoms relaxed from where r²SCAN+rVV10 left them after a search in PBEsol, and corrected for its size, with r²SCAN+rVV10's changes of energy in a larger supercell of 96 atoms", "program": "Our DFT code, after the semilocal runs in VASP 6.6.1, with our own scripts for the search, the relaxations and the size correction", "known_error": "Levels of a 4f shell weren't checked against measurement. In r²SCAN, Eu's lay 1.1 and 2.9 eV nearer the valence band, in two crystals, than an empirical model of spectra puts them."}, "values": {"host_band_gap_eV": 3.75, "stable_charges": [1, 0], "transition_levels": [{"charges": "+1/0", "above_valence_band_eV": 3.57, "below_conduction_band_eV": 0.18}], "capture_of_a_carrier": {"charge_before": 0, "captures": "hole", "zero_phonon_line_eV": 3.57, "relaxation_energy_eV": 0.52, "mean_phonon_energy_meV": 20, "huang_rhys_factor": 25.6, "classical_barrier_to_nonradiative_capture_eV": 4.52, "emission_peak_if_radiative_eV": 3.05, "emission_width_at_300_K_eV": 0.39}}}}, "agreement": "The functionals r²SCAN+rVV10, HSE06 and DD-RSH-CAM agree that this defect can turn positive (a donor level), but not on its charges: in r²SCAN+rVV10 it is stable at a charge of +2, +1 and 0; in HSE06 and DD-RSH-CAM at +1 and 0. A level counts here however deep it is, and needn't dope the crystal. Further charges may be stable in HSE06. The one level that can be compared is (+1/0): r²SCAN+rVV10 and DD-RSH-CAM put it 96% and 95% of the way up their gaps, and differ by 1% of the gap. Levels that aren't settled in HSE06 are left out of this comparison, and may differ more. These results aren't independent: the hybrids start from r²SCAN+rVV10's structures and spins, or from each other's, and try no other charge, and r²SCAN+rVV10 takes HSE06's band edges.", "formation_energy_from_the_elements_in_mid_gap": {"about": "The guest comes from its element at 0 K, and any atom that it replaces returns to its own, so no compound limits their chemical potentials. The Fermi level is in the middle of HSE06's gap, and each method has its own lowest charge there. The elements have r²SCAN's structures and magnetic orders in each method, but for weak moments and moves worth under 0.05 eV, and any change that r²SCAN found in a larger supercell is added in each. Unless it's noted otherwise, the r²SCAN and rev-vdW-DF2 values are VASP's, shifted by our DFT code's difference from it on single points in r²SCAN. The HSE06 value comes from the same code and supercells as its levels, with no dispersion forces. The rev-vdW-DF2 value comes from single points in VASP on r²SCAN's structures and spins, at each charge within 0.5 eV of the lowest in r²SCAN. HSE06's and rev-vdW-DF2's formation energies haven't been checked against measurements.", "r²SCAN+rVV10": {"program": "VASP, shifted towards our DFT code", "charge": 1, "energy_eV": -0.48}, "HSE06": {"no_value": "It isn't settled in this method."}, "rev-vdW-DF2": {"program": "VASP, shifted towards our DFT code", "charge": 1, "energy_eV": 0.16}, "agreement": {"on_the_sign": "they disagree", "spread_eV": 0.64, "spread_as_percent_of_the_mean_size": 200}}, "explaining_quantities": {"about": "These are for the first supercell, and the charges that came out stable, except those whose energy is only an estimate. Each functional relaxes from the last one's structure, and stops once it's predicted to gain under 8 meV more (16 in r²SCAN, after its first step), so distances may be a few hundredths of an Å off its own minimum, or still the last one's. One k-point can split bonds that should be equal, by as much as 6% for a soft centre in a narrow gap, and so a splitting of that size doesn't show a real distortion. A guest's move off its site may be false too. Orbitals are Kohn–Sham ones at the supercell's one k-point, which misses the band edges, and count from that functional's own valence-band top with no correction for the cell's charge, so they aren't transition levels. The nearest atoms needn't all be bonded.", "host_band_edges_on_r²SCAN+rVV10's_structure_with_the_mean_potentials_aligned": {"r²SCAN+rVV10": {"valence_band_top_eV": 0.0, "conduction_band_bottom_eV": 2.42}, "HSE06": {"valence_band_top_eV": -0.35, "conduction_band_bottom_eV": 2.6}}, "host_static_permittivity_in_r²SCAN_principal_values": [7.8, 8.1, 8.1], "r²SCAN+rVV10": {"moments_and_shares": "within VASP's atomic spheres", "nearest_atoms_of_the_replaced_atom_Å": {"Se": [2.55, 2.55, 2.55, 2.55]}, "by_charge": {"+2": {"nearest_atoms_Å": {"Se": [2.71, 2.71, 2.71, 2.85]}, "guest_off_its_site_Å": 0.63, "largest_move_of_a_host_atom_Å": 0.33, "the_cell's_moment_μB": 0, "highest_filled_orbital": {"eV": -0.27, "percent_on_the_guest": 5}, "lowest_empty_orbital": {"eV": 0.34, "percent_on_the_guest": 98}}, "+1": {"nearest_atoms_Å": {"Se": [2.8, 2.81, 2.81, 2.82]}, "guest_off_its_site_Å": 0.07, "largest_move_of_a_host_atom_Å": 0.31, "the_cell's_moment_μB": 1, "moment_on_the_guest_μB": 0.96, "highest_filled_orbital": {"eV": 0.78, "percent_on_the_guest": 97}, "lowest_empty_orbital": {"eV": 1.74, "percent_on_the_guest": 100}}, "0": {"nearest_atoms_Å": {"Se": [2.85, 2.85, 2.85, 2.86]}, "guest_off_its_site_Å": 0.03, "largest_move_of_a_host_atom_Å": 0.33, "the_cell's_moment_μB": 2, "moment_on_the_guest_μB": 1.35, "highest_filled_orbital": {"eV": 2.98, "percent_on_the_guest": 66}, "lowest_empty_orbital": {"eV": 3.28, "percent_on_the_guest": 6}}}}, "HSE06": {"moments_and_shares": "Hirshfeld's and Voronoi's, in our DFT code", "nearest_atoms_of_the_replaced_atom_Å": {"Se": [2.54, 2.54, 2.54, 2.54]}, "by_charge": {"+1": {"is_settled": false, "no_atom_moved_in_this_functional": true, "nearest_atoms_Å": {"Se": [2.8, 2.8, 2.8, 2.82]}, "guest_off_its_site_Å": 0.07, "largest_move_of_a_host_atom_Å": 0.31, "the_cell's_moment_μB": 1, "moment_on_the_guest_μB": 1.01, "highest_filled_orbital": {"eV": -0.29, "percent_on_the_guest": 1}, "lowest_empty_orbital": {"eV": 3.6, "percent_on_the_guest": 39}}}}, "DD-RSH-CAM": {"moments_and_shares": "Hirshfeld's and Voronoi's, in our DFT code", "nearest_atoms_of_the_replaced_atom_Å": {"Se": [2.54, 2.54, 2.54, 2.54]}, "by_charge": {"+1": {"nearest_atoms_Å": {"Se": [2.81, 2.81, 2.82, 2.83]}, "guest_off_its_site_Å": 0.07, "largest_move_of_a_host_atom_Å": 0.32, "the_cell's_moment_μB": 1, "moment_on_the_guest_μB": 1.01, "highest_filled_orbital": {"eV": -0.31, "percent_on_the_guest": 1}, "lowest_empty_orbital": {"eV": 4.45, "percent_on_the_guest": 35}}, "0": {"nearest_atoms_Å": {"Se": [2.78, 2.8, 2.91, 2.92]}, "guest_off_its_site_Å": 0.54, "largest_move_of_a_host_atom_Å": 0.58, "the_cell's_moment_μB": 2, "moment_on_the_guest_μB": 1.49, "highest_filled_orbital": {"eV": 3.09, "percent_on_the_guest": 42}, "lowest_empty_orbital": {"eV": 4.65, "percent_on_the_guest": 10}}}}}, "structure": {"host": {"relaxed_in": "r²SCAN+rVV10", "relaxed_by": "our DFT code", "cell": {"a": 4.081, "c": 5.816}, "sites": [["Mg", "1a", 0, 0, 0], ["Zn", "1c", 0.5, 0.5, 0.5], ["Se", "2g", 0, 0.5, 0.2628]], "starting_structure": "an ordered model of a disordered alloy, made by putting other elements into a structure from the Materials Project or the Crystallography Open Database and relaxing it with the learned potential PET-OMat"}, "defect_in_r²SCAN+rVV10": {"supercell_vectors_Å": [[-4.081, -8.161, -5.816], [4.081, -8.161, 5.816], [-8.161, 4.081, 5.816]], "the_16_nearest_atoms_from_the_guest_by_charge_Å": {"+2": [["Se", -0.57, 2.3, 1.3], ["Se", -0.6, -2.28, 1.33], ["Se", 1.71, 0.01, -2.11], ["Se", -2.26, 0.01, -1.74], ["Zn", 1.57, -2.11, 2.63], ["Mg", 3.71, 0.02, -0.4], ["Zn", 1.57, 2.15, 2.63], ["Se", 1.48, 0.02, 3.85], ["Se", 3.49, -2.01, 1.11], ["Se", 3.47, 2.05, 1.1], ["Mg", -0.48, -4.23, -0.36], ["Mg", -0.47, 4.26, -0.39], ["Zn", -2.7, 2.07, 2.63], ["Zn", 1.53, -2.16, -3.42], ["Zn", 1.57, 2.18, -3.41], ["Zn", -2.76, -2.08, 2.65]], "+1": [["Se", -0.03, 2.27, 1.64], ["Se", -2.23, 0.01, -1.71], ["Se", -0.04, -2.26, 1.67], ["Se", 2.22, 0.03, -1.74], ["Mg", 4.13, 0.04, -0.02], ["Mg", 0.0, -4.14, -0.05], ["Zn", 2.08, -2.07, 2.94], ["Mg", -0.02, 4.16, -0.07], ["Zn", 2.08, 2.1, 2.94], ["Mg", -4.19, -0.01, -0.07], ["Zn", -2.14, 2.1, 2.94], ["Zn", -2.16, -2.06, 2.96], ["Zn", 2.04, -2.09, -3.04], ["Zn", -2.09, -2.09, -3.03], ["Zn", -2.1, 2.1, -3.04], ["Zn", 2.06, 2.14, -3.05]], "0": [["Se", 0.01, 2.27, 1.71], ["Se", 0.03, -2.27, 1.72], ["Se", -2.25, 0.0, -1.76], ["Se", 2.26, 0.01, -1.75], ["Mg", 0.03, -4.09, -0.03], ["Mg", 0.02, 4.1, -0.04], ["Mg", 4.1, 0.02, 0.0], ["Mg", -4.12, -0.02, -0.06], ["Zn", -2.09, -2.06, 2.95], ["Zn", 2.11, 2.07, 2.95], ["Zn", -2.11, 2.09, 2.95], ["Zn", 2.13, -2.06, 2.97], ["Zn", -2.06, 2.1, -3.01], ["Zn", 2.06, -2.09, -3.01], ["Zn", -2.07, -2.1, -3.01], ["Zn", 2.07, 2.1, -3.02]]}}}, "notes": {"on all the methods": ["Charges from +2 to −4 were calculated, in a supercell of 48 atoms whose images lie 10.8 Å apart. There, at one mean-value k-point, away from Γ, VASP relaxed 74 defect structures with PBEsol, and then, with r²SCAN+rVV10, the best at each charge that the defect held. A relaxation stops, often at its first step in the second functional, once it is predicted to gain under 4 meV more in the first or 8 meV in the second (16 after its first step), and that gain is counted. One that runs out of steps may have up to 50 meV left. The size correction (after Kumagai and Oba) uses a static permittivity of 7.8 to 8.1 by axis. Of the structures in PBEsol, 32 began from random distortions, at charges of +2, +1, 0 and −1. Where PBEsol left other forms near the best there, the lowest few were relaxed in r²SCAN+rVV10 too. Last, ten in PBEsol began from the best structure of a nearby charge. That stage found no clearly lower state that is counted. Since the first supercell's size can decide between close structures, one more of them, at a charge of 0, was relaxed in r²SCAN+rVV10 in a larger one too. No clearly lower state came of that.", "Only the nearest neighbours are listed, so longer bonds may be left out.", "Every value leaves out spin–orbit coupling, which in r²SCAN+rVV10 narrows the host's gap by 0.12 eV (5%).", "The host was relaxed with its symmetry kept. On a coarser k-mesh that both codes took, VASP's gap with the supercell's PAW files differs from our DFT code's in HSE06 by −0.015 eV (−0.5%), and in DD-RSH-CAM by −0.023 eV (−0.6%).", "DD-RSH-CAM's share of exact exchange comes from the electronic permittivity in r²SCAN, and wasn't made self-consistent. Fitted to the screening in the random-phase approximation on r²SCAN's bands, its inverse range is 1.19 Å⁻¹.", "The search can still miss a lower structure. In 91 settled defects of a random sample, twelve further random starting structures at each charge that they held lowered the least energy at some Fermi level by over 0.1 eV in 11, in r²SCAN's first supercell. The median of those falls was 0.4 eV (17% of the gap), and the largest 1.9 eV. Counting unstable charges too, 27 of 424 states fell by over 0.1 eV. This record's values include no such further random structures.", "To scale any error here, 0.1 eV is 3.4% of this crystal's gap in HSE06. The tests and other runs of ours that the methods' notes cite mostly used earlier builds of the programs."], "on r²SCAN+rVV10": ["Aligned by the mean electrostatic potential, HSE06's valence-band top lies 0.35 eV below r²SCAN+rVV10's, and its conduction-band bottom 0.18 eV above r²SCAN+rVV10's, whose gap is 2.42 eV with the supercell's settings. Unless it is said below, a deep level stays put while those edges move, so its depth changes by that edge's shift.", "With r²SCAN+rVV10, VASP also relaxed the states that are stable or nearly so in a larger supercell, of 96 atoms whose images lie 14.2 Å apart, and corrected them likewise. That changed their energies by 0.00 eV at +2, 0.00 eV at +1, −0.05 eV at 0 and +0.04 eV at −1. The results include those changes, while the structures are the first cell's. Any other charge takes the change of the nearest one that was repeated. Counting from the valence-band top, the first cell alone gave (+2/+1) at 0.02 eV; (+1/0) at 2.86 eV.", "No negative state was found to be stable in the gap (though the crossing (0/−1) lies only 0.23 eV inside the conduction band).", "At a charge of +2, it has 4 Se at 2.71 to 2.85 Å, where Mg had 4 Se at 2.55 Å, and lies 0.6 Å off the site. At a charge of +1, with one unpaired electron and 96% of the atoms' spin on one Ce, it has 4 Se at 2.81 Å, where Mg had 4 Se at 2.55 Å. At a charge of 0, with two unpaired electrons and 86% of the atoms' spin on one Ce, it has 4 Se at 2.85 Å, where Mg had 4 Se at 2.55 Å.", "At a charge of −4 at least one starting structure didn't settle, or moved atoms too far out for this cell, and is left out. Where Ce has a partly filled d or f shell, its levels are less sure, since r²SCAN misplaces such a shell. Spin–orbit coupling is left out, though it is strong in the f shell of Ce. That near the valence-band top, and at so high a charge, (+2/+1) may not lie in the gap at all, given the error of the correction for the cell's size.", "With the Fermi level at the valence-band top, the formation energy is 7.95 eV at a charge of −2, 11.47 eV at −3 and 15.91 eV at −4. By these runs those charges are never stable, and in a larger cell the defect may not keep them.", "The level (+2/+1) lies inside r²SCAN's own valence band, and would leave the gap if it moved with that edge to HSE06's. HSE06 often makes so wide a gap too narrow, by a few tenths of an eV or, in the widest, by over 2 eV, so levels may lie further from one edge or both than is given, and one just inside the true gap may be missed. The edges' error also passes into the formation energies of charged states, and of those with a shallow or localised carrier.", "The formation energies count from the elements at 0 K, and not from a real growth, since a compound that limits that is held out so that predictions can be checked on it. So they don't tell how readily the defect forms, and may be below zero."], "on HSE06": ["Our DFT code then relaxed the perfect cell and seven of the defect's structures in HSE06, on the same lattice but without dispersion forces. The perfect cell's atoms moved by up to 0.01 Å, which gained 0.00 eV, and the defect's structures were given the same moves beforehand. The valence-band top and the gap of 2.94 eV are HSE06's by our DFT code for the crystal's own cell, whose atoms were relaxed likewise, but on a k-mesh and with its symmetry kept. That hardly changed the gap.", "At each structure's end our DFT code searched for a lower electronic state, with the net spin free. The atoms were held in that search, so it can miss a state that is lower only once they have moved. For the states that count it found none more than 0.03 eV lower.", "With r²SCAN+rVV10, VASP also relaxed the states that are stable or nearly so in a larger supercell, of 96 atoms whose images lie 14.2 Å apart, and corrected them likewise. That changed their energies by 0.00 eV at +2, 0.00 eV at +1, −0.05 eV at 0 and +0.04 eV at −1. HSE06 wasn't run in that cell, and its energies at those charges are given the same changes. Any other charge takes the change of the nearest one that was repeated.", "As the Fermi level rises through the gap, the defect's charge goes from +1 to 0. (+1/0) isn't settled: at a charge of 0, a further electron may well be held like the one before it, but this method can't show by how much. It isn't known whether the defect can turn negative.", "Counting from the valence-band top, the study from r²SCAN+rVV10's energies, in the same gap, has (+2/+1) at 0.02 eV; (+1/0) at 2.81 eV.", "At a charge of +1, with one unpaired electron and 99% of the atoms' spin on one Ce, it has 4 Se at 2.81 Å, where Mg had 4 Se at 2.55 Å.", "The defect's own relaxation in HSE06 gained 0.11 eV at +2, 0.00 eV at +1, 0.15 eV at 0, 0.01 eV at −1, 0.07 eV at −2, 0.01 eV at −3 and 0.02 eV at −4.", "At a charge of −4 at least one starting structure didn't settle, or moved atoms too far out for this cell, and is left out. Where Ce has a partly filled d or f shell, its levels are less sure, since its starting structures and spins come from semilocal functionals, and a hybrid too can misplace such a shell. Spin–orbit coupling is left out, though it is strong in the f shell of Ce.", "These further numbers aren't settled. By HSE06's own states, at +2, +1, 0, −1, −2, −3 and −4, (+1/0) lies 0.13 eV inside the conduction band.", "HSE06 often makes so wide a gap too narrow, by a few tenths of an eV or, in the widest, by over 2 eV, so levels may lie further from one edge or both than is given, and one just inside the true gap may be missed."], "on DD-RSH-CAM": ["Our DFT code then relaxed the perfect cell and eight of the defect's structures in DD-RSH-CAM, on the same lattice but without dispersion forces. The perfect cell's atoms moved by up to 0.02 Å, which gained 0.04 eV, and the defect's structures were given the same moves beforehand. The valence-band top and the gap of 3.75 eV are DD-RSH-CAM's by our DFT code for the crystal's own cell, whose atoms were relaxed likewise, but on a k-mesh and with its symmetry kept. That widened the gap by 0.01 eV. DD-RSH-CAM's share of exact exchange falls from 100% at short range to 19% at long range, which is the inverse of the crystal's electronic permittivity, and is half way between at 0.4 Å.", "At each structure's end our DFT code searched for a lower electronic state, with the net spin free. The atoms were held in that search, so it can miss a state that is lower only once they have moved. For the states that count it found none more than 0.03 eV lower.", "With r²SCAN+rVV10, VASP also relaxed the states that are stable or nearly so in a larger supercell, of 96 atoms whose images lie 14.2 Å apart, and corrected them likewise. That changed their energies by 0.00 eV at +2, 0.00 eV at +1, −0.05 eV at 0 and +0.04 eV at −1. DD-RSH-CAM wasn't run in that cell, and its energies at those charges are given the same changes. Any other charge takes the change of the nearest one that was repeated.", "As the Fermi level rises through the gap, the defect's charge goes from +1 to 0. (+1/0) lies 3.57 eV above the valence-band top and 0.18 eV below the conduction-band bottom. No negative state was found to be stable in the gap (though the crossing (0/−1) lies only 0.06 eV inside the conduction band).", "Counting from the valence-band top, the study from r²SCAN+rVV10's energies, in HSE06's gap of 2.9 eV, has (+2/+1) at 0.02 eV; (+1/0) at 2.81 eV. That puts (+2/+1) 2.92 eV and (+1/0) 0.14 eV below HSE06's conduction-band bottom.", "At a charge of +1, with one unpaired electron and 99% of the atoms' spin on one Ce, it has 4 Se at 2.82 Å, where Mg had 4 Se at 2.54 Å. At a charge of 0, with two unpaired electrons and 74% of the atoms' spin on one Ce, it has 4 Se at 2.78 to 2.92 Å, where Mg had 4 Se at 2.54 Å, and lies 0.5 Å off the site.", "The defect's own relaxation in DD-RSH-CAM gained 0.23 eV at +2, 0.00 eV at +1, 0.22 eV at 0, 0.03 eV at −1, 0.11 eV at −2, 0.06 eV at −3 and 0.09 eV at −4.", "At a charge of 0 the defect can capture a hole from the valence-band top, which frees 3.57 eV. The atoms then move, by 8.3 amu^½ Å in mass-weighted distance, and give 0.52 eV to phonons, so the emission peaks at 3.05 eV. Of that relaxation, 0.12 eV is the correction for the cell's size, mostly for the ions' polarisation beyond it. The motion and its forces are only those within the cell. By the forces that set off that motion, the phonons' mean energy is 20 meV, and so the Huang–Rhys factor is 26. That makes the band 0.24 eV wide at half its height in the cold, and 0.39 eV at 300 K. The two states' parabolas cross 4.5 eV up, which is the classical barrier to capture without light. Any error in DD-RSH-CAM's gap passes into these energies. Stiff modes rule the phonons' mean energy, so the Huang–Rhys factor is a lower bound. This isn't the light of a transition within Ce's own d or f shells, which wasn't calculated. This hybrid's light, as it's calculated here, wasn't checked against measurement.", "At a charge of −4 at least one starting structure didn't settle, or moved atoms too far out for this cell, and is left out. Where Ce has a partly filled d or f shell, its levels are less sure, since its starting structures and spins come from semilocal functionals, and a hybrid too can misplace such a shell. Spin–orbit coupling is left out, though it is strong in the f shell of Ce."]}, "run_times": ["HSE06 single point, with a search for lower states, in our DFT code (48 atoms): 129 s on 8 vCPUs (AMD EPYC).", "HSE06 relaxation, with a search for lower states, in our DFT code, 9 runs (48 atoms): 86 to 1,997 s each on 8 vCPUs (AMD EPYC, Intel Xeon).", "HSE06 band edges of the host in our DFT code (4 atoms): 5 s on 16 vCPUs (AMD EPYC).", "HSE06 relaxation of the host's own cell in our DFT code (4 atoms): 27 s on 8 vCPUs (Intel Xeon).", "HSE06 band edges of the host in our DFT code (4 atoms): 19 s on 8 vCPUs (Intel Xeon).", "DD-RSH-CAM single point, with a search for lower states, in our DFT code, 2 runs (48 atoms): 221 to 2,059 s each on 8 vCPUs (AMD EPYC).", "DD-RSH-CAM relaxation, with a search for lower states, in our DFT code, 10 runs (48 atoms): 173 to 6,964 s each on 8 vCPUs (AMD EPYC, Intel Xeon).", "DD-RSH-CAM band edges of the host in our DFT code (4 atoms): 6 s on 16 vCPUs (AMD EPYC).", "DD-RSH-CAM relaxation of the host's own cell in our DFT code (4 atoms): 16 s on 8 vCPUs (Intel Xeon).", "DD-RSH-CAM band edges of the host in our DFT code (4 atoms): 14 s on 8 vCPUs (Intel Xeon).", "HSE06 single point of a reference in our DFT code, 2 runs (1 to 2 atoms): 15 to 17 s each on 8 vCPUs (AMD EPYC).", "r²SCAN+rVV10 single point, with a search for lower states, in our DFT code, 4 runs (48 atoms): 41 to 778 s each on 8 vCPUs (AMD EPYC, Intel Xeon).", "r²SCAN+rVV10 single point of a reference in our DFT code, 2 runs (1 to 2 atoms): 4 to 5 s each on 8 vCPUs (AMD EPYC, Intel Xeon).", "G₀W₀ of the host in our DFT code (4 atoms): 22 s on 16 vCPUs (Intel Xeon).", "G₀W₀ of a doped supercell in our DFT code (48 atoms): 48 s on 16 vCPUs (AMD EPYC)."]}